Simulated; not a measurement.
{"film": "amorphous In–Zn oxide (In:Zn = 1:2)", "defect": "one added H", "method": "Plane-wave PAW DFT in VASP 6.6.1, with the potentials In_d, Ga_d_GW, Zn, O and H, at 450 eV, in a periodic amorphous cell of about 72 metal atoms, made self-consistent at the one k-point (¼, ¼, ¼). Each run begins with a rough one in PBEsol, which in a charged cell gives a BRMIX warning, as it starts from neutral atoms. Every run is a single point at a structure that r²SCAN relaxed in our DFT code, in a cell that a learned potential had quenched. A defect's structure is a minimum from a search about one site. It needn't be the lowest there, nor its charge the stable one. The cell has one defect for about 100 O, and a uniform background cancels any charge. Its O are matched to the perfect film's by the least movement, which also names any vacant site, and a distance from the defect is from the nearest of that site and its H. r²SCAN and LAK are meta-GGAs, and HSE06 is a screened hybrid. A shift is a core electron's binding energy, as XPS sees it, less its element's mean in the perfect cell. An initial-state shift has no hole, and is that of the depth of r²SCAN's 1s level, for the metals too. A shift with the hole comes from the cost in total energy of taking an electron from one atom's O 1s, In 3d, Ga 2p or Zn 2p shell and out of the cell, while the valence electrons relax, without spin, and the atoms and the other core electrons are held. That cost less the 1s level's depth is set against its mean over eight O, or two atoms of that metal, drawn at random from the perfect cell, and the difference is added to the initial-state shift. A defect's cell is aligned with the perfect one on the levels of the half of the atoms that lie furthest from the defect. The atoms described are any hydroxyl's O, the nearest metal to any H on metal and, where electrons are trapped, the nearby metal or pair of metals whose spheres gain most s electrons in r²SCAN. Beside an H, those must also match the metals that hold the electrons in our DFT code. If that leaves no O or no metal, the most changed one is added, which is that within 4 Å whose 1s level the defect moves most, up or down. In, Ga and Zn count as bonded to O within 2.65, 2.35 and 2.5 Å, and to H within 2.45, 2.2 and 2.25, and H to O within 1.3.", "film's_making": "The film is modelled by 7 cubic, periodic and stoichiometric cells of 156 atoms, with no surface and no hydrogen of their own. A learned potential cooled each from a melt, at 10 K/ps from 1,900 to 700 K, at no pressure. 1 more of this film's cells was dropped for beginning to crystallise. r²SCAN relaxed the cells to zero pressure, though a cube keeps a shear stress of about 1 GPa, and aged them: it put a vacancy (neutral, and +2) or a proton at each O, or a hydride beside each metal atom, relaxed, undid that and relaxed again, and kept any form that was over 0.04 eV lower with no O–O or metal–metal bond. A wider search can still find lower ones. A sputtered or ALD film isn't made so, and its structure may differ.", "known_errors": "An initial-state shift can have the wrong sign beside a defect: in our first 450 or so defects, r²SCAN's hole added 0.4 to 1.0 eV at a hydroxyl, and took 0.3 to 1.0 eV from a metal with trapped electrons, 0.2 ± 0.1 from a hydride's metal and 0.1 ± 0.2 from an O beside a vacancy. Beside a charged defect that was alone, with no free carriers, the shifts would be roughly 0.2 eV higher for each positive charge and lower for each negative one, which can be 100% of them, and that isn't added. The few drawn atoms leave the zero of the shifts with a hole unsure by about 0.04 eV, or 8% of a shift of 0.5 eV. In five defects' cells, a cutoff of 600 eV or four k-points moved r²SCAN's shifts by at most 0.01 eV, or 2% of their mean size. Between gases, such shifts were within about 5% of those of PySCF with all electrons, though each metal had only two or three gases. No larger cell was tried, and no second code has repeated a film.", "lab_check": "Against hydroxyls' measured O 1s shifts in eight crystalline hydroxides and oxyhydroxides, r²SCAN's were 14% (0.16 eV) off on average, mostly too small, which passes our bar of 25%. LAK's and HSE06's were 12% off. In amorphous InGaZnO₄, ZnGa₂O₄ and ZnAl₂O₄, seven separations of O 1s from a metal's line, less the same in that metal's own oxide, were 92% (0.23 eV) off in r²SCAN, which misses that bar, though the sources themselves scatter by 0.1 to 0.3 eV. The shifts of metal–metal bonds in GaSe and InSe had the right sign and were 33% too small, but are too few for a test. No shift at a vacancy or a hydride was checked.", "series": "XPS shifts: added H atoms in amorphous In–Zn oxide (In:Zn = 1:2)", "cell": {"name": "cell 2, site 96", "atoms_with_no_defect": "In24 Zn48 O84", "side_Å": 12.53, "film's_density_g/cm³": 6.17}, "charge": "−1", "hydrogen_is": "a hydroxyl", "atoms_within_4_Å_of_the_defect_or_described_below,_by_their_numbers_in_this_cell,_xyz_in_Å": "H 156: 0.00 0.00 0.00; O 98: 0.66 -0.07 0.76; O 105: -1.17 -0.21 -1.00; Zn 42: 0.21 1.47 1.78; Zn 56: 0.12 -1.95 1.38; Zn 49: -0.19 -1.72 -1.77; In 18: -2.67 0.65 0.12; O 96: -1.76 1.74 1.63; Zn 53: 1.01 2.55 -1.31; O 150: -0.54 -2.99 -0.20; In 14: 2.91 0.93 -0.66; In 6: -1.79 0.84 -2.77; O 132: 0.00 1.91 -2.84; O 142: 1.62 -2.55 -1.72; O 134: 1.99 -2.35 1.63; O 110: -0.98 -1.80 3.01; O 141: -2.48 2.44 -1.20; Zn 50: -2.48 -2.72 -0.15; O 119: -3.35 -1.29 0.86; O 118: -0.47 -0.83 -3.58; Zn 38: 2.86 -2.53 -0.10; O 135: 0.19 0.92 3.76; Zn 60: 1.09 0.39 -3.73; O 123: -0.15 3.91 -0.26", "about_this_form": ["Its H is bonded as at charge +1, and metals nearby trap the two further electrons. Except in Ga-rich films with no In, such forms nearly always lie over their site's form at +1 in HSE06, even with the Fermi level at the conduction edge."], "atoms": [{"line": "O 1s of atom 98", "is": "a hydroxyl's O", "neighbours_(and_how_many_O_each_metal_has)": "Zn at 1.90 Å (4 O), Zn at 2.05 Å (4 O); H at 1.007 Å", "from_the_defect_Å": 1.01, "in_the_perfect_film": "Zn at 1.90 Å (4 O), Zn at 1.94 Å (4 O), In at 2.04 Å (4 O)", "moved_from_there_Å": 1.59, "initial-state_shift_in_r²SCAN_eV": 0.18, "of_which_the_change_from_the_perfect_film_eV": -0.03, "shift_with_the_hole_eV": {"r²SCAN": 0.68, "LAK": 0.77, "HSE06": 0.64}}, {"line": "In 3d of atom 14", "is": "a metal with a share of the trapped electrons", "neighbours": "O at 2.10, 2.30 and 2.33 Å; nearest metal Zn at 2.58 Å", "from_the_defect_Å": 3.13, "in_the_perfect_film": "O at 2.03, 2.04, 2.07 and 2.15 Å; nearest metal Zn at 3.05 Å", "moved_from_there_Å": 0.27, "s_electrons_gained_in_r²SCAN": 0.18, "initial-state_shift_in_r²SCAN_eV": 0.47, "of_which_the_change_from_the_perfect_film_eV": 0.28, "shift_with_the_hole_eV": {"r²SCAN": 0.03, "LAK": 0.02, "HSE06": -0.02}}, {"line": "Zn 2p of atom 53", "is": "a metal with a share of the trapped electrons", "neighbours": "O at 1.95, 1.96 and 2.07 Å; nearest metal In at 2.58 Å", "from_the_defect_Å": 3.04, "in_the_perfect_film": "O at 1.90, 1.94, 1.98 and 1.98 Å; nearest metal Zn at 2.78 Å", "moved_from_there_Å": 0.37, "s_electrons_gained_in_r²SCAN": 0.05, "initial-state_shift_in_r²SCAN_eV": 0.58, "of_which_the_change_from_the_perfect_film_eV": 0.78, "shift_with_the_hole_eV": {"r²SCAN": 0.01, "LAK": -0.1, "HSE06": -0.04}}], "other_atoms_within_4_Å": {"columns": "the atom (and its neighbours), its distance from the defect in Å, its initial-state shift in r²SCAN, and the change in that from the perfect film, in eV", "rows": ["O 105 (In2Zn, was In2Zn2) 1.55 -0.36 -0.21", "Zn 42 (4 O) 2.32 0.32 -0.16", "Zn 56 (4 O, was 3 O) 2.39 -0.12 -0.87", "Zn 49 (4 O) 2.47 0.45 -0.18", "In 18 (5 O) 2.75 0.16 -0.07", "O 96 (In2Zn2) 2.96 0.21 -0.13", "O 150 (Zn4) 3.04 0.03 -0.14", "In 6 (6 O) 3.40 -0.41 -0.11", "O 132 (In2Zn2) 3.42 -0.04 -0.16", "O 142 (InZn3) 3.47 0.44 -0.24", "O 134 (InZn2, was In2Zn2) 3.48 -0.34 -0.71", "O 110 (InZn3) 3.64 0.12 -0.15", "O 141 (In4) 3.68 -0.48 -0.04", "Zn 50 (4 O) 3.68 0.02 0.02", "O 119 (In2Zn2) 3.69 0.32 0.07", "O 118 (InZn3) 3.71 0.14 -0.01", "Zn 38 (4 O) 3.82 -0.14 -0.26", "O 135 (In2Zn2) 3.87 0.61 -0.15", "Zn 60 (4 O) 3.91 -0.11 -0.08", "O 123 (In2Zn2) 3.92 0.38 -0.05"]}, "initial-state_shifts_in_r²SCAN_of_the_cell's_83_O_other_than_a_hydroxyl's": {"mean_change_from_the_perfect_film_of_the_12_within_4_Å_eV": -0.16, "greatest_eV": {"here": 0.65, "at_the_same_sites_in_the_perfect_film": 0.76}, "number_over_+0.8_eV": {"here": 0, "at_the_same_sites_in_the_perfect_film": 0}}, "rough_addition_to_the_shifts_beside_the_defect_if_it_were_alone,_with_no_background_or_free_carriers,_as_a_point_charge_in_the_film's_calculated_static_permittivity_eV": -0.19, "mean_seconds_for_one_hole_on_16_vCPUs,_with_the_last_two_starting_from_r²SCAN's_orbitals": {"the start in PBEsol": 213, "r²SCAN": 346, "LAK": 367, "HSE06": 1977}, "run_times": ["r²SCAN ground state, with core levels and field gradients, in VASP, 2 runs (156 to 157 atoms): 508 to 533 s each on 16 vCPUs (AMD EPYC, Intel Xeon).", "single points with a core hole in r²SCAN, then LAK, then HSE06, in VASP, 3 runs (157 atoms): 2,207 to 3,914 s each on 16 vCPUs (AMD EPYC, Intel Xeon).", "LAK ground state, with core levels and field gradients, in VASP (157 atoms): 988 s on 16 vCPUs (AMD EPYC).", "HSE06 ground state, with core levels and field gradients, in VASP (157 atoms): 2,694 s on 16 vCPUs (Intel Xeon)."]}